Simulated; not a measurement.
{"formula": "C14H14N4O3S", "space_group": "P2_1", "property": "effective masses", "method": {"name": "r²SCAN+rVV10 without spin–orbit coupling or phonons, as the bare bands' conductivity masses, averaged over each edge's carriers at 300 K", "program": "The DFT code and BoltzTraP2 26.3.1"}, "notes": ["A carrier's mass is the harmonic mean over directions.", "The distance to the next band is the least at one k-point, among the states within 0.1 eV of the edge.", "A density-of-states mass gives the effective density of states at 300 K, and can lie under the conductivity mass where a band isn't parabolic.", "Values are capped at 50 mₑ. A heavier mass is only rough, and the interpolation's noise can make it far too light.", "The remaining notes are on the crystal's structure and ground state.", "In a crystal of molecules, the gap in r²SCAN+rVV10 was typically 35 to 45% narrower than by G₀W₀ in our tests."], "caution": "Some of these results are doubtful; see the notes after them.", "structure": {"cell": {"a": 5.404, "b": 17.906, "c": 6.987, "beta": 97.02}, "sites": [["C", "2a", 0.0328, 0, 0.0284], ["C", "2a", 0.0809, 0.2505, 0.609], ["C", "2a", 0.1082, 0.406, 0.599], ["C", "2a", 0.1051, 0.6807, 0.9316], ["C", "2a", 0.1047, 0.8694, 0.4877], ["C", "2a", 0.1181, 0.7916, 0.4788], ["C", "2a", 0.1476, 0.5534, 0.0948], ["C", "2a", 0.1465, 0.7555, 0.9594], ["C", "2a", 0.2405, 0.2419, 0.1751], ["C", "2a", 0.2656, 0.6141, 0.9769], ["C", "2a", 0.2952, 0.2873, 0.6904], ["C", "2a", 0.3073, 0.3648, 0.6893], ["C", "2a", 0.3158, 0.9089, 0.6001], ["C", "2a", 0.4696, 0.5309, 0.3674], ["H", "2a", 0.0703, 0.1901, 0.6113], ["H", "2a", 0.0875, 0.3488, 0.1006], ["H", "2a", 0.0401, 0.5812, 0.1981], ["H", "2a", 0.1212, 0.4664, 0.5932], ["H", "2a", 0.211, 0.1219, 0.189], ["H", "2a", 0.2697, 0.9984, 0.4121], ["H", "2a", 0.2854, 0.7635, 0.5423], ["H", "2a", 0.3174, 0.5891, 0.8442], ["H", "2a", 0.3076, 0.7868, 0.0183], ["H", "2a", 0.4272, 0.2551, 0.2369], ["H", "2a", 0.3621, 0.455, 0.1631], ["H", "2a", 0.4533, 0.2542, 0.7515], ["H", "2a", 0.4367, 0.6329, 0.0624], ["H", "2a", 0.4729, 0.3934, 0.7567], ["O", "2a", 0.0315, 0.9331, 0.9807], ["O", "2a", 0.1723, 0.0286, 0.1675], ["O", "2a", 0.4476, 0.8774, 0.7323], ["N", "2a", 0.0699, 0.2917, 0.1077], ["N", "2a", 0.1378, 0.1745, 0.1526], ["N", "2a", 0.3399, 0.5091, 0.2031], ["N", "2a", 0.3534, 0.9816, 0.5457], ["S", "2a", 0.4304, 0.614, 0.4715]], "relaxed_in": "r²SCAN+rVV10", "starting_structure": "a measured one from the Crystallography Open Database"}, "values": {"electron_mass_mₑ": 2.9, "electron_masses_by_direction_mₑ": {"along b": 1.5, "along a": 2.8, "normal to the ab plane": "over 50"}, "electron_density_of_states_mass_mₑ": 4.4, "effective_density_of_conduction_states_at_300_K_per_cm3": 2.3e+20, "conduction_bottom_at": "Γ", "distance_to_the_next_conduction_band_eV": 0.0, "hole_mass_mₑ": 24, "hole_masses_by_direction_mₑ": {"along [101]": 9.2, "along b": "over 50", "at 14° from [10−1]": "over 50"}, "hole_density_of_states_mass_mₑ": 17, "effective_density_of_valence_states_at_300_K_per_cm3": 1.8e+21, "valence_top_at": "Γ", "distance_to_the_next_valence_band_eV": 0.0}, "ground_state": {"method": "r²SCAN+rVV10", "program": "dft", "energy_above_hull_meV_per_atom": 180, "magnetic_order": "none"}, "notes_on_the_results": {"notes": ["Electrons, whose edge lies at Γ: 1.50 mₑ along b, 2.83 along a and 180 normal to the ab plane, with a harmonic mean of 2.92. Their density-of-states mass, with all bands and valleys, is 4.40 mₑ. At the edge's own wavevector, the next band lies 0.18 eV higher. Among the states within 0.1 eV of the edge, that vertical distance falls to zero.", "Holes, whose edge lies at Γ: 9.23 mₑ along [101], 81 along b and 500 at 14° from [10−1], with a harmonic mean of 24.4. Their density-of-states mass, with all bands and valleys, is 17.0 mₑ. At the edge's own wavevector, the next band lies 0.02 eV lower. Among the states within 0.1 eV of the edge, that vertical distance falls to zero.", "The remaining notes are on the crystal's structure and ground state.", "Its volume ends 6% smaller than in the measured structure from which it began. The calculation leaves out thermal and zero-point expansion."], "on_the_method": {"known_error": "We have no test on crystals of molecules or on bands as narrow as its holes', whose masses depend strongly on the functional, and whose real carriers often hop as small polarons."}}, "run_times": {"this_property": ["r²SCAN+rVV10 single point with band energies, 7 runs (72 atoms, 16 k-points): from 15 s (bands at 2 k-points) to 4.0 min (bands at 320 k-points) on 16 vCPUs (Intel Xeon), summing to 15 min.", "BoltzTraP2, band interpolation and Boltzmann transport (72 atoms, 6 bands, 629 irreducible k-points): 13 s on 4 vCPUs (Intel Xeon).", "Together these used 4.0 vCPU-hours."]}}